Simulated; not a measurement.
{"formula": "Mg4PuN5", "space_group": "I4/m", "property": "magnetic ground state among collinear orders", "method": {"name": "r²SCAN", "program": "dft", "known_error": "On compounds of Ce, Yb and the actinides in our tests, it told rightly whether a magnet has a net moment or is an antiferromagnet in 29 of 41, and gave moments to 30 of 43 that have no magnetic order."}, "notes": ["The moments are spins alone, and a site's is that within a sphere whose radius is about 0.4 of its atom's shortest bond.", "A label such as N2 counts that element's sites, in the structure's order.", "The values with spin–orbit coupling rest on a further run, with no atom moved and the spins started along c. All the others leave it out. A small change in an actinide's spin doesn't show that the coupling matters little.", "A partly filled 5f shell has several states in r²SCAN, and a calculation can end in one that is up to 0.1 eV per atom above the lowest, with another gap and another ranking of the magnetic orders.", "The moments on plutonium are the spins alone, without the orbital moment, which opposes the spin and is usually as large or larger. The real moments on plutonium, and their order, may be quite different, or they may vanish.", "r²SCAN puts the filled 5f levels of plutonium too high and the empty ones too low, so the real gap may be much wider than r²SCAN's.", "With spin–orbit coupling a gap in r²SCAN is usually too narrow, so it needn't be nearer the real one than the gap without."], "caution": "Some of these results are doubtful; see the notes after them.", "values": {"magnetic_order": "antiferromagnetic", "kind_of_order_is_decided_in_this_method": true, "net_moment_μB_per_formula_unit": 0.0, "site_moments_μB": {"Pu": [1.26, -1.26], "N2": [0.07, -0.07]}, "with_spin_orbit": {"sizes_of_spin_moments_μB": {"Pu": 1.14}}, "without_it_on_the_same_k_points": {"sizes_of_spin_moments_μB": {"Pu": 1.26}}, "list_of_orders": [{"order": "the ground state's order (spins opposed in all of the Pu–Pu pairs at 4.53 Å, half at 5.39 Å and all at 6.91 Å)", "energy_meV_per_magnetic_atom": -19.6}, {"order": "spins opposed in all of the Pu–Pu pairs at 4.53 Å, half at 5.39 Å and half at 6.91 Å", "energy_meV_per_magnetic_atom": -19.1}, {"order": "spins opposed in all of the Pu–Pu pairs at 4.53 Å, half at 5.39 Å and none at 6.91 Å", "energy_meV_per_magnetic_atom": -18.1}, {"order": "spins opposed in none of the Pu–Pu pairs at 4.53 Å, half at 5.39 Å and all at 6.91 Å", "energy_meV_per_magnetic_atom": -0.6}, {"order": "parallel spins", "energy_meV_per_magnetic_atom": 0}]}, "structure": {"cell": {"a": 6.914, "c": 4.528}, "sites": [["Mg", "8h", 0.199, 0.4031, 0], ["Pu", "2a", 0, 0, 0], ["N", "2b", 0, 0, 0.5], ["N", "8h", 0.0877, 0.7178, 0]], "relaxed_in": "r²SCAN", "starting_structure": "a guess, made by putting other elements into another crystal's structure, and relaxing or resizing it with learned potentials"}, "ground_state": {"method": "r²SCAN", "program": "dft", "energy_above_hull_meV_per_atom": 0}, "notes_on_the_results": {"notes": ["By their coarse meshes of k-points, the list's energies can be several meV off.", "Spins are opposed in all of the Pu–Pu pairs at 4.53 Å and in half at 5.39 Å. The spins form (111) layers 1.7 Å apart, two up and two down. The pairs that N bridges at over 140° are Pu–N–Pu at 4.53 Å (180°), all opposed.", "This is the lowest state found from seven collinear starts. The list's distances and energies, per Pu, are from rougher runs with fewer k-points, on the structure relaxed from parallel spins. With the full k-points, and relaxed only where that promised a gain, this state lies 19.7 meV per Pu below parallel spins. Relaxing this order promised next to no gain, so its structure is the one to which the parallel start relaxed. The list leaves out further states, from +1.8 up.", "The ground state's band edges weren't searched for again with spin–orbit coupling, so its gap with that may be too wide."]}}